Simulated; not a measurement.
{"material": "amorphous Hf₅₇Nb₃₁Al₁₂ oxide", "family": "amorphous high-κ oxides", "design": {"base": "Hf", "second": "Nb", "second_percent": 31, "third": "Al", "third_percent": 12, "fourth": null, "fourth_percent": 0, "nitrogen": 0}, "nominal_atomic_percent": {"Al": 3.88, "Hf": 18.42, "Nb": 10.02, "O": 67.69}, "method": "One cell of this glass, which learned potentials quenched from the melt and DFT then relaxed. One cell's values scatter about the glass's. Springs kept the hot anions from pairing. So fast a quench leaves more disorder than a real glass has, and the composition may really crystallise or unmix. VASP then calculated the cells in r²SCAN+rVV10 at one k-point, without spin. A cell counts as relaxed if no force is over 0.15 eV/Å. A learned potential proposes how the ions follow a strain or a field, and directions in which it slides are pinned. That can leave one cell's modulus a fifth too high. The moduli are Voigt's averages, an upper bound. Neighbours are counted within 1.32 times the cation's usual distance to its three nearest anions, and their means are over the cations. The mean bond length averages each kind of bond's median. The formation energy is from the elements' crystals and molecules, whose runs had their own cutoff and k-meshes, with no correction. The electrons' responses are plain r²SCAN's. The spectrum is of independent electrons on a finer mesh, with the empty bands raised by HSE06's shift. Tauc's line is fitted where α is 30,000 to 200,000 per cm, and no gap is given where it ends well below the cells' lowest transitions. The index is at 633 nm, from ε∞ in a finite field, with that spectrum's dispersion.", "check_against_measurements": {"summary": "Against measurements on dense films and bulk glasses of oxides and oxynitrides, this method's mean error, and its root-mean-square error in a change, were: density 1% low and 5% (45 cases); Young's modulus 18% low and 21% (29 cases); index 1% high and 3% (34 cases); dielectric constant κ 3% low and 37% (76 cases); Tauc gap 13% low and 23% (31 cases, and 1 with no value). Over amorphous materials of all sorts, they were 1% high and 2% for 50 bond lengths, and 1% high and 13% for 53 coordination numbers. No formation energy or thermal conductivity was compared.", "properties": {"density": {"bar": "met", "least_change_taken_as_resolved": "12%"}, "Young's modulus": {"bar": "missed, with an error in a change of 21% (23% among films), against a bar of 11% and 64% for predicting no change", "least_change_taken_as_resolved": "26%"}, "refractive index": {"bar": "missed, with an error in a change of 4.1% among films, against a bar of 3.5% and 19% for predicting no change", "least_change_taken_as_resolved": "7%"}, "dielectric constant κ": {"bar": "missed, with an error in a change of 37% (45% among films), against a bar of 15% and 90% for predicting no change", "least_change_taken_as_resolved": "57%"}, "Tauc gap": {"bar": "missed, with an error in a change of 23%, against a bar of 9% and 39% for predicting no change", "least_change_taken_as_resolved": "26%"}, "mean bond length": {"bar": "missed, with an error in a change of 2.7% among films, against a bar of 2% and 22% for predicting no change", "least_change_taken_as_resolved": "4%"}, "mean coordination number": {"bar": "missed, with an error in a change of 13% (15% among films), against a bar of 10% and 69% for predicting no change", "least_change_taken_as_resolved": "17%"}}}, "atoms_in_the_cell": {"Al": 4, "Hf": 18, "Nb": 10, "O": 67}, "density_g_per_cm3": 7.332, "youngs_modulus_gpa": 147.602, "mean_coordination": 6.375, "mean_bond_length_angstrom": 2.055, "formation_energy_ev_per_atom": -3.371, "bulk_modulus_gpa": 140.876, "shear_modulus_gpa": 55.683, "failures": [], "structure_from_the_learned_potential": {"cubic_cell_side_angstrom": 10.658, "positions_angstrom": {"Al": [[0.472, 6.389, 6.625], [2.608, 2.476, 10.019], [6.883, 2.787, 4.313], [3.23, 4.604, 8.152]], "Hf": [[4.509, 6.738, 0.287], [8.852, 5.497, 8.056], [1.111, 6.366, 2.894], [6.302, 10.513, 3.249], [4.823, 9.728, 6.044], [6.45, 5.432, 2.599], [3.016, 7.567, 7.531], [1.22, 10.003, 6.012], [8.616, 8.495, 2.249], [5.134, 1.522, 8.643], [1.507, 5.96, 10.211], [4.165, 7.612, 3.729], [9.422, 0.564, 3.922], [0.962, 2.805, 7.506], [2.184, 10.08, 9.696], [10.275, 0.933, 0.756], [1.708, 2.832, 2.361], [5.175, 9.917, 0.456]], "Nb": [[4.02, 4.759, 5.199], [8.293, 0.602, 6.957], [9.965, 8.527, 9.353], [5.263, 2.881, 1.118], [8.228, 2.379, 9.509], [3.433, 1.737, 5.165], [9.053, 5.868, 4.312], [6.709, 8.634, 8.578], [9.75, 4.847, 0.946], [2.262, 10.007, 2.842]], "O": [[7.607, 1.472, 3.237], [4.158, 5.596, 6.883], [6.79, 10.082, 6.764], [0.683, 10.183, 4.048], [8.021, 5.299, 1.248], [5.84, 3.408, 2.83], [5.134, 0.86, 4.596], [1.217, 8.029, 6.353], [8.47, 0.847, 10.548], [8.552, 5.983, 6.065], [7.051, 1.796, 7.972], [4.139, 9.526, 2.482], [10.394, 4.442, 7.2], [0.093, 10.251, 9.769], [8.954, 8.204, 0.153], [10.14, 5.454, 9.779], [1.398, 1.884, 0.579], [5.294, 7.072, 2.136], [4.103, 3.196, 9.017], [10.595, 1.886, 2.728], [3.646, 8.789, 10.421], [0.319, 5.873, 4.943], [7.703, 6.911, 3.318], [8.081, 1.788, 5.524], [1.753, 1.434, 8.755], [3.429, 3.03, 1.015], [5.014, 8.473, 7.736], [10.014, 7.208, 7.891], [3.779, 0.772, 10.121], [5.41, 1.013, 1.659], [0.153, 6.62, 1.085], [10.051, 7.497, 3.354], [1.277, 7.985, 9.524], [2.173, 8.121, 3.323], [5.352, 5.834, 4.377], [8.123, 9.688, 3.922], [2.552, 9.623, 7.748], [5.23, 3.244, 5.307], [5.414, 4.909, 0.797], [7.869, 4.193, 9.128], [9.859, 10.597, 6.028], [2.757, 1.202, 3.217], [6.329, 2.446, 10.278], [1.799, 5.946, 7.699], [9.596, 3.004, 0.27], [1.242, 4.48, 1.314], [9.639, 10.241, 2.069], [9.545, 1.82, 8.105], [3.744, 7.949, 5.717], [7.758, 4.37, 4.043], [2.863, 3.344, 4.157], [7.404, 6.984, 8.302], [6.049, 10.455, 9.405], [8.585, 9.537, 8.374], [2.91, 5.844, 3.983], [1.509, 1.479, 5.978], [2.744, 3.529, 6.687], [2.723, 6.527, 1.144], [10.126, 4.856, 2.912], [3.533, 6.087, 9.299], [4.289, 1.01, 6.928], [6.02, 8.047, 10.266], [5.652, 8.912, 4.438], [1.573, 10.094, 1.17], [1.796, 3.97, 9.25], [6.804, 9.394, 1.649], [3.031, 10.321, 5.092]]}}, "structure_relaxed_by_dft": {"cubic_cell_side_angstrom": 10.642, "positions_angstrom": {"Al": [[0.461, 6.327, 6.619], [2.607, 2.448, 10.004], [6.875, 2.785, 4.305], [3.211, 4.583, 8.122]], "Hf": [[4.49, 6.738, 0.289], [8.829, 5.505, 8.05], [1.136, 6.394, 2.91], [6.284, 10.524, 3.255], [4.792, 9.72, 6.052], [6.433, 5.43, 2.607], [3.011, 7.535, 7.525], [1.218, 9.944, 6.002], [8.582, 8.49, 2.256], [5.136, 1.523, 8.629], [1.507, 5.927, 10.18], [4.182, 7.615, 3.737], [9.404, 0.572, 3.926], [0.924, 2.776, 7.513], [2.179, 10.065, 9.678], [10.255, 0.921, 0.76], [1.68, 2.851, 2.352], [5.166, 9.903, 0.472]], "Nb": [[4.021, 4.754, 5.188], [8.292, 0.579, 6.957], [9.954, 8.505, 9.34], [5.246, 2.894, 1.108], [8.212, 2.387, 9.501], [3.39, 1.75, 5.182], [9.064, 5.859, 4.286], [6.687, 8.645, 8.566], [9.753, 4.837, 0.948], [2.25, 10.006, 2.839]], "O": [[7.605, 1.487, 3.214], [4.143, 5.595, 6.882], [6.758, 10.066, 6.769], [0.673, 10.161, 4.041], [8.021, 5.266, 1.285], [5.842, 3.404, 2.82], [5.11, 0.886, 4.585], [1.22, 7.978, 6.354], [8.442, 0.849, 10.539], [8.585, 6.011, 6.042], [7.054, 1.79, 7.948], [4.131, 9.532, 2.477], [10.382, 4.456, 7.176], [0.089, 10.236, 9.746], [8.931, 8.183, 0.16], [10.126, 5.471, 9.748], [1.41, 1.841, 0.587], [5.284, 7.071, 2.127], [4.091, 3.189, 8.994], [10.569, 1.886, 2.724], [3.636, 8.77, 10.416], [0.351, 5.862, 4.915], [7.686, 6.905, 3.313], [8.092, 1.758, 5.501], [1.745, 1.406, 8.738], [3.411, 3.036, 1.01], [4.982, 8.46, 7.746], [10.001, 7.203, 7.879], [3.773, 0.778, 10.103], [5.406, 1.02, 1.652], [0.149, 6.593, 1.09], [10.038, 7.486, 3.348], [1.272, 7.977, 9.5], [2.184, 8.121, 3.341], [5.352, 5.852, 4.378], [8.106, 9.681, 3.934], [2.556, 9.607, 7.725], [5.261, 3.269, 5.308], [5.405, 4.904, 0.8], [7.864, 4.204, 9.144], [9.863, 10.571, 6.036], [2.712, 1.214, 3.21], [6.323, 2.446, 10.253], [1.786, 5.914, 7.719], [9.607, 2.994, 0.237], [1.23, 4.444, 1.218], [9.613, 10.225, 2.072], [9.551, 1.833, 8.079], [3.732, 7.943, 5.711], [7.758, 4.362, 4.05], [2.888, 3.354, 4.126], [7.4, 6.997, 8.279], [6.043, 10.45, 9.399], [8.573, 9.545, 8.361], [2.92, 5.838, 3.965], [1.501, 1.458, 5.974], [2.741, 3.51, 6.643], [2.704, 6.511, 1.144], [10.171, 4.807, 2.907], [3.532, 6.043, 9.296], [4.266, 1.026, 6.917], [6.01, 8.043, 10.255], [5.639, 8.923, 4.445], [1.557, 10.038, 1.161], [1.774, 3.926, 9.211], [6.787, 9.377, 1.661], [3.018, 10.306, 5.077]]}}, "run_times": ["melt and quench on the learned potential PET-MAD-S 1.6 (with VASP's single points, to correct its pressure), 6 runs (99 to 102 atoms): 3,178 to 6,765 s each on 4 vCPUs (AMD EPYC, Intel Xeon).", "r²SCAN+rVV10 relaxation in VASP, 6 runs (99 to 102 atoms): 360 to 1,223 s each on 16 vCPUs (AMD EPYC, Intel Xeon).", "r²SCAN response to a field in VASP, 4 runs (99 to 102 atoms): 1,282 to 2,231 s each on 16 vCPUs (Intel Xeon).", "r²SCAN+rVV10 force constants in VASP, 4 runs (99 to 102 atoms): 625 to 1,077 s each on 16 vCPUs (AMD EPYC, Intel Xeon).", "r²SCAN+rVV10 elastic constants in VASP, 6 runs (99 to 102 atoms): 663 to 1,645 s each on 16 vCPUs (AMD EPYC, Intel Xeon).", "HSE06 levels in VASP, 4 runs (99 to 102 atoms): 174 to 267 s each on 16 vCPUs (AMD EPYC, Intel Xeon).", "r²SCAN optical spectrum in VASP, 4 runs (99 to 102 atoms): 527 to 851 s each on 16 vCPUs (Intel Xeon)."]}